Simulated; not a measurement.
{"formula": "Ca5Mg3", "space_group": "P4/mmm", "property": "plasma frequency and Fermi velocity", "method": {"name": "r²SCAN", "program": "The DFT code and BoltzTraP2 26.3.1", "known_error": "In our tests on 28 metals, its plasma frequencies missed the measured ones by 13% in the median and were mostly too high, most of all in the magnets Fe and FeSn, at 1.7 and 2.6 times the measured."}, "notes": ["BoltzTraP2 interpolated the bands from 1296 irreducible k-points. The sums over the Fermi surface are at 300 K, without spin–orbit coupling. The plasma frequency is Drude's, unscreened. All electrons are taken to have one mean free path λ, which isn't calculated. Correlations that make electrons heavier are left out."], "caution": "The crystal's structure or ground state is in some doubt; see the notes after the results.", "values": {"plasma_frequency_eV": 4.64, "rms_fermi_velocity_1e5_m_per_s": 5.57, "resistivity_times_mean_free_path_1e-16_ohm_m2": 13.8, "lowest_plasma_frequency_eV": 4.56, "highest_plasma_frequency_eV": 4.68, "resistivity_times_mean_free_path_along_best_axis_1e-16_ohm_m2": 13.7, "resistivity_times_mean_free_path_along_worst_axis_1e-16_ohm_m2": 14.2}, "structure": {"cell": {"a": 3.974, "c": 17.405}, "sites": [["Ca", "1a", 0, 0, 0], ["Ca", "2g", 0, 0, 0.2275], ["Ca", "2h", 0.5, 0.5, 0.3865], ["Mg", "1b", 0, 0, 0.5], ["Mg", "2h", 0.5, 0.5, 0.1142]], "relaxed_in": "r²SCAN", "starting_structure": "a calculated one from the Alexandria database"}, "ground_state": {"method": "r²SCAN", "program": "dft", "energy_above_hull_meV_per_atom": 18, "magnetic_order": "none"}, "notes_on_the_results": {"notes": ["The plasma frequency is 4.68 eV in the ab plane and 4.56 along c, with a root mean square of 4.64. On their own k-mesh, these sums have 0.91 states per eV and atom at the Fermi level.", "The resistivity times λ is 13.7 × 10⁻¹⁶ Ω m² in the ab plane and 14.2 along c, with a harmonic mean of 13.8.", "The remaining notes are on the crystal's structure and ground state.", "Learned potentials relaxed some other structures of this formula and put them higher, and DFT didn't calculate them, so one may still be lower."]}, "run_times": {"this_property": ["r²SCAN single point with band energies (8 atoms, 196 k-points, bands at 44 k-points): 13 s on 4 vCPUs (AMD EPYC).", "r²SCAN single point with band energies, 8 runs (8 atoms, 196 k-points): from 9 s (bands at 98 k-points) to 28 s (bands at 1,296 k-points) on 16 vCPUs (AMD EPYC), summing to 1.9 min.", "BoltzTraP2, band interpolation and Boltzmann transport, 5 runs (8 atoms, 8 bands): from 8 s (507 irreducible k-points) to 23 s (1,296 irreducible k-points) on 4 vCPUs (AMD EPYC), summing to 62 s.", "Together these used 36 vCPU-minutes."]}}